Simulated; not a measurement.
{"formula": "FeSb3(PO4)4", "space_group": "Pm", "property": "relaxed structure and formation energy", "method": {"name": "r²SCAN+U (U = 2.5 eV on Fe)", "program": "dft", "known_error": "On oxides and halides with a U in our tests, it missed measured formation enthalpies by 0.03 eV per atom and volumes by 1% on average. Its competing phases and elements may have used any of our builds. Put on one zero, their energies agreed within 0.13 meV per atom in nine of ten, but about one magnetic run in fifty ended in another state."}, "notes": ["The values with spin–orbit coupling rest on a further run, with no atom moved and the spins started along c. All the others leave it out.", "The hull is built from a list of measured and predicted phases of these elements, in the same method. Most of those were relaxed by a learned potential and then loosely by DFT, which in a few left the potential's cell as it was.", "The energies of the metals with a U, and of O₂, F₂ and Cl₂, each have a shift that is fitted to measured formation enthalpies.", "A label such as Sb1 counts that element's sites, in the structure's order.", "The formation energy is relative to Fe's fitted energy, rhombohedral Sb, black P (measured enthalpies usually start from red P or else from white P, which lies higher) and O₂'s fitted energy.", "Its gap is called direct or indirect in the zone of the magnetic cell, which is twice as large as the crystal's primitive cell and folds its bands.", "In our tests on oxides, the gap in r²SCAN with a U missed measured ones by 0.5 eV on average, and was about as often too wide as too narrow.", "r²SCAN+U can choose the wrong magnetic order, or give one to a crystal that really has none."], "caution": "Some of these results are doubtful; see the notes after them.", "values": {"formation_energy_eV_per_atom": -2.069, "energy_above_hull_meV_per_atom": 73, "band_gap_eV": 1.05, "gap_is_direct": true, "least_direct_gap_eV": 1.05, "density_g_per_cm3": 4.14, "volume_Å3_per_atom": 13.39, "magnetic_order": "antiferromagnetic", "kind_of_order_is_decided_in_this_method": true, "net_moment_μB_per_formula_unit": 0.0, "formation_energy_with_spin_orbit_eV_per_atom": -2.063, "band_gap_with_spin_orbit_eV": 1.04, "dimensions_of_bonding": 3, "is_polar": true, "nearest_neighbours_Å": {"P–O": 1.51, "Fe–O": 1.86, "Sb–O": 1.95}, "neighbours": {"Fe": "6 O at 1.86 to 2.19 Å", "Sb1": "4 O (1 at 1.95, 1 at 2.11 and 2 at 2.18 Å) [SbO₄, all to one side, with angles of 78, 81, 97 and 148°]", "Sb2": "6 O (4 at 1.99 to 2.23 and 2 at 2.75 Å) [1 more O at 3.01 Å]", "Sb3": "6 O at 2.10 to 2.43 Å", "P1, P2, P3 and P4": "4 O at 1.51 to 1.57 Å", "O1, O3, O5, O6 and O8": "1 P at 1.52 to 1.57 Å and 1 Sb at 1.95 to 2.11 Å (P–O–Sb 127 to 139°)", "O2 and O4": "1 P at 1.52 to 1.53 Å and 1 Fe at 1.86 to 1.97 Å (P–O–Fe 137 to 156°)", "O7 and O11": "1 P at 1.51 to 1.53 Å and 1 Sb at 2.24 to 2.41 Å (P–O–Sb 123 to 128°)", "O9": "1 P at 1.54 Å, 1 Fe at 2.18 Å (P–O–Fe 133°) and 1 Sb at 2.75 Å", "O10": "1 P at 1.57 Å and 2 Sb at 2.18 and 2.43 Å", "O12": "1 P at 1.55 Å, 1 Fe at 2.19 Å and 1 Sb at 2.23 Å"}, "lowest_mixture_of_other_formulas": [{"formula": "SbPO4", "space_group": "P2_1/m", "share_of_atoms": 0.7, "formation_energy_eV_per_atom": -2.124, "structure_is_from": "the Materials Project"}, {"formula": "Fe7(PO4)6", "space_group": "P-1", "share_of_atoms": 0.206, "formation_energy_eV_per_atom": -2.199, "structure_is_from": "the Materials Project"}, {"formula": "FeSb3(PO4)6", "space_group": "R3", "share_of_atoms": 0.094, "formation_energy_eV_per_atom": -2.158, "structure_is_from": "Alexandria"}], "energy_above_that_mixture_meV_per_atom": 73}, "structure": {"cell": {"a": 4.98, "b": 6.547, "c": 9.931, "beta": 96.98}, "sites": [["Fe", "1a", 0.2175, 0, -0.016], ["Sb", "1a", 0.2869, 0, 0.4296], ["Sb", "1b", 0.7923, 0.5, 0.0955], ["Sb", "1b", 0.8832, 0.5, 0.5804], ["P", "1a", 0.8098, 0, 0.1634], ["P", "1a", 0.8918, 0, 0.6725], ["P", "1b", 0.2288, 0.5, 0.885], ["P", "1b", 0.2853, 0.5, 0.3599], ["O", "1a", 0.1636, 0, 0.6091], ["O", "1a", 0.5024, 0, 0.1404], ["O", "1a", 0.9006, 0, 0.3168], ["O", "1a", 0.9753, 0, 0.8258], ["O", "1b", 0.2202, 0.5, 0.7293], ["O", "1b", 0.1708, 0.5, 0.2103], ["O", "1b", 0.5893, 0.5, 0.3687], ["O", "1b", 0.9269, 0.5, 0.9149], ["O", "2c", 0.3673, 0.3041, 0.9456], ["O", "2c", 0.1703, 0.3198, 0.4392], ["O", "2c", 0.7274, 0.1895, 0.626], ["O", "2c", 0.9382, 0.1785, 0.0911]], "relaxed_in": "r²SCAN+U (U = 2.5 eV on Fe)", "before_relaxation": {"source": "a calculated one from the Materials Project", "space_group": "Pm", "cell": {"a": 4.985, "b": 6.928, "c": 10.238, "beta": 92.83}, "sites": [["Fe", "1a", 0, 0, 0], ["Sb", "1a", 0.4229, 0, 0.4916], ["Sb", "1b", 0.5143, 0.5, 0.0521], ["Sb", "1b", 0.9233, 0.5, 0.55], ["P", "1a", 0.5911, 0, 0.1603], ["P", "1a", 0.8791, 0, 0.6819], ["P", "1b", 0.0692, 0.5, 0.8684], ["P", "1b", 0.3377, 0.5, 0.3599], ["O", "1a", 0.1811, 0, 0.6631], ["O", "1a", 0.2858, 0, 0.1283], ["O", "1a", 0.6541, 0, 0.3072], ["O", "1a", 0.8338, 0, 0.8291], ["O", "1b", 0.1694, 0.5, 0.7281], ["O", "1b", 0.2295, 0.5, 0.2171], ["O", "1b", 0.644, 0.5, 0.3662], ["O", "1b", 0.7628, 0.5, 0.8697], ["O", "2c", 0.205, 0.3243, 0.9475], ["O", "2c", 0.2153, 0.3271, 0.4422], ["O", "2c", 0.7274, 0.1729, 0.6087], ["O", "2c", 0.7305, 0.173, 0.0898]]}}, "notes_on_the_results": {"notes": ["DFT reaches this structure both by itself and after a learned potential has taken the relaxation's first steps. No distortion of lower symmetry was looked for, except any that an order of spins or orbitals brings, so the crystal may be unstable against one.", "The crystal's relaxation moved far from the starting structure.", "Through its 6 O, Fe shares an edge with 1 P, and corners with 4 Sb and 4 P. Through its 4 O, Sb1 shares corners with 2 Sb (Sb–O–Sb 132°) and 4 P. Through its 6 O, Sb2 shares an edge with 1 P, and corners with 4 Fe and 4 P. Through its 6 O, Sb3 shares an edge with 1 P, and corners with 2 Sb (Sb–O–Sb 132°) and 4 P. Through its 4 O, each P shares edges with 0 to 1 Fe and 0 to 1 Sb, and corners with 0 to 2 Fe and 2 to 4 Sb.", "No other structure of this formula was found to lie lower.", "Occupations of the d shells' natural orbitals, out of 1 for each spin, with U = 2.5 eV on Fe: Fe, majority 1.00 × 2, 0.99 × 3 and minority 0.22, 0.17, 0.12 × 2, 0.11."]}, "run_times": {"relaxation_and_ground_state": ["The learned potential PET-OMat, first guess at the structure, which DFT may not use (24 atoms): 13 s on 4 vCPUs (AMD EPYC).", "r²SCAN+U single point, 9 runs (24 atoms): from 9 s (24 k-points, light settings) to 30 s (30 k-points, spin-polarised) on 4 vCPUs (AMD EPYC), summing to 2.8 min.", "r²SCAN+U single point, 10 runs (spin-polarised): from 11 s (48 atoms, 12 k-points, light settings) to 47 s (48 atoms, 60 k-points) on 16 vCPUs, summing to 3.4 min.", "r²SCAN+U relaxation, 2 runs (24 atoms, spin-polarised): 29 s (16 k-points, 12 steps) and 31 s (30 k-points, 9 steps) on 16 vCPUs (AMD EPYC).", "r²SCAN+U single point with band energies, 3 runs (48 atoms, spin-polarised): from 27 s (12 k-points, bands at 12 k-points) to 1.8 min (60 k-points, bands at 53 k-points) on 16 vCPUs (AMD EPYC), summing to 3.2 min.", "r²SCAN+U+SOC single point with band energies (48 atoms, 12 k-points, bands at 12 k-points): 62 s on 16 vCPUs (AMD EPYC).", "Together these used 2.5 vCPU-hours."]}}